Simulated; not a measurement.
{"material": "amorphous Hf₈₀Zr₁₁Mg₉ oxynitride with 35% N", "nominal_atomic_percent": {"Hf": 30.47, "Mg": 3.43, "N": 21.67, "O": 40.24, "Zr": 4.19}, "how_its_cells_were_made": "The learned potential PET-MAD-S 1.6 cooled 6 melts of about 102 atoms (starting temperature 4200 to 4500 K) at 93 to 290 K/ps, with its pressure corrected to DFT's, to 45% of their starting temperature, and then to 300 K in a few ps. VASP, in r²SCAN+rVV10 without spin, then relaxed each glass's atoms and volume at 0 K. Springs kept the hot anions from pairing. So fast a quench leaves more disorder than a real glass has, and the composition may really crystallise or unmix.", "cell": "Number 5 of 6. One cell's values scatter about the glass's.", "atoms_in_the_cell": {"Hf": 31, "Mg": 3, "N": 22, "O": 40, "Zr": 4}, "structure": {"method": "A learned potential's quench, last relaxed in r²SCAN+rVV10 by our DFT code.", "cubic_cell_side_angstrom": 10.704, "positions_angstrom": {"Hf": [[2.98, 6.79, 3.07], [2.23, 4.39, 5.15], [4.26, 0.82, 2.47], [6.86, 6.85, 10.07], [8.22, 6.63, 5.16], [7.22, 1.84, 2.2], [5.25, 3.51, 4.38], [9.21, 0.48, 7.63], [8.96, 4.86, 0.07], [10.11, 5.61, 7.85], [3.87, 1.35, 10.2], [10.68, 2.33, 2.42], [0.93, 0.36, 0.05], [1.18, 7.21, 10.67], [5.95, 0.88, 5.72], [6.8, 0.41, 9.74], [5.73, 3.58, 0.27], [3.65, 9.21, 5.27], [9.31, 8.44, 9.11], [1.41, 9.59, 3.01], [6.13, 5.87, 2.67], [10.51, 6.0, 2.66], [4.94, 6.34, 5.81], [9.15, 9.4, 1.46], [0.38, 8.65, 5.88], [3.65, 6.15, 8.85], [3.47, 9.52, 8.25], [9.04, 10.68, 4.33], [7.15, 3.45, 7.93], [2.31, 4.03, 0.32], [3.97, 2.91, 7.37]], "Mg": [[6.29, 8.91, 3.42], [9.18, 2.08, 10.18], [7.16, 8.98, 6.62]], "N": [[7.9, 1.76, 8.61], [5.93, 2.88, 6.37], [0.98, 2.41, 0.54], [6.06, 3.77, 2.4], [3.93, 5.21, 4.15], [8.92, 2.1, 3.65], [5.72, 1.33, 0.84], [0.27, 10.39, 4.78], [3.81, 5.0, 7.09], [5.29, 2.37, 9.09], [10.64, 0.19, 2.03], [2.24, 8.28, 1.56], [10.54, 1.02, 9.13], [3.46, 2.71, 5.2], [5.79, 1.48, 3.79], [0.88, 2.92, 4.18], [2.95, 0.07, 3.99], [2.01, 8.17, 4.44], [4.71, 6.94, 1.66], [7.74, 9.73, 8.43], [8.51, 6.54, 8.95], [9.93, 3.98, 9.21]], "O": [[6.74, 7.07, 6.49], [5.0, 9.71, 2.17], [7.9, 8.45, 0.15], [10.24, 8.14, 2.74], [4.02, 7.84, 6.99], [4.25, 4.9, 10.31], [5.11, 7.47, 9.46], [10.24, 9.42, 7.55], [8.72, 8.77, 5.26], [0.73, 4.35, 6.7], [2.69, 2.99, 9.21], [1.29, 5.74, 3.93], [7.42, 7.28, 3.39], [7.81, 10.16, 2.82], [6.46, 5.26, 4.75], [7.31, 5.81, 1.02], [3.73, 2.8, 1.07], [4.62, 7.67, 4.26], [4.85, 10.16, 9.75], [1.76, 5.67, 1.49], [2.84, 0.22, 1.09], [10.1, 6.5, 0.64], [4.43, 0.13, 6.93], [7.93, 0.56, 5.92], [2.11, 9.61, 6.68], [10.02, 4.21, 1.76], [0.3, 7.22, 8.72], [5.85, 9.6, 5.22], [6.79, 4.71, 9.5], [8.54, 4.49, 6.66], [10.61, 9.11, 10.6], [2.18, 1.82, 7.16], [9.3, 5.21, 4.1], [10.26, 1.95, 6.55], [10.06, 6.82, 6.15], [2.76, 8.06, 9.57], [8.33, 0.5, 0.46], [1.88, 5.54, 9.6], [7.91, 3.12, 0.61], [2.41, 0.16, 9.29]], "Zr": [[1.76, 1.25, 5.3], [4.11, 8.59, 0.68], [9.67, 3.39, 5.19], [0.74, 2.67, 8.37]]}}, "density": {"method": "The volume that VASP's r²SCAN+rVV10 gave after the learned potential's quench.", "known_error": "It was 4% from the measured density (root mean square) in 45 oxide glasses and dense films.", "g_per_cm3": 9.37}, "thermal_conductivity": {"method": "Calculated by the harmonic theory of Allen and Feldman, in r²SCAN+rVV10 without spin, by our plane-wave PAW DFT code. That relaxed the cell's atoms again at its volume, to 0.003 eV/Å, and found its force constants by perturbation theory, at 500 eV and Γ. They were interpolated to 4×4×4 wavevectors, with the long-ranged forces of the Born charges. A mode's diffusivity sums its couplings to the others by the heat flux, and we gave that sum's delta function a Gaussian's standard deviation of 1.2 meV, which is four spacings of the lower half of the modes. The modes have Bose–Einstein statistics, and the structure is frozen at every temperature. Anharmonicity, the long free paths of sound waves, any electrons' heat and a film's interfaces are left out.", "known_error": "It usually reads low, and it failed its check on films. For about 55 bulk oxide glasses at room temperature, it gave a median 0.8 of the measured value, and 0.65 to 1.1 for eight in ten. About a quarter of those were measured as diffusivities, which we multiplied by our own heat capacities. For 19 oxide and nitride films the median was 0.8 too, but that range was 0.5 to 1.6, and it predicted the changes between one laboratory's films no better than assuming none. In–Zn and In–Ga–Zn oxides read 0.45 to 0.75, and no oxide of Hf or Zr could be checked. Other temperatures are nearly unchecked, and the cold values can be much lower still, as Si₃N₄'s was at 100 K.", "at_300_k_w_per_m_k": 0.867, "along_x_y_and_z_at_300_k_w_per_m_k": [0.812, 0.896, 0.893], "by_temperature_w_per_m_k": {"100 K": 0.417, "150 K": 0.581, "200 K": 0.707, "250 K": 0.8, "300 K": 0.867, "400 K": 0.951, "500 K": 0.998, "600 K": 1.03}}, "dielectric_response": {"method": "Perturbation theory in r²SCAN+rVV10 by our DFT code, on a shifted 2×2×2 mesh, with the ions' part from the harmonic modes at Γ. One soft mode can dominate that part in a cell.", "known_error": "These weren't themselves checked against measurements. In 356 oxide cells both constants were a median 2% above those of a method in VASP, whose static constant erred by about 25% against measured oxides. That one was 1.6 to 1.8 times too high for five of nine films with much La or Zr, and only 0.4 to 0.6 of the four highest measured constants, those of Nb₂O₅, SrTa₂O₆, LaLuO₃ and a bismuth borate.", "electronic_dielectric_constant": 5.71, "static_dielectric_constant": 27.2, "mean_born_charges_e": {"Hf": 4.96, "Mg": 2.13, "N": -3.32, "O": -2.68, "Zr": 4.98}}, "notes_on_the_results": {"remarks": ["1 of the 6 melts showed Bragg peaks at first, and ended amorphous only when cooled again, faster."]}, "run_times": ["r²SCAN+rVV10 relaxation, perturbation theory with a field and Allen–Feldman sums in our DFT code (100 atoms): 751 s on 16 vCPUs (AMD EPYC)."]}